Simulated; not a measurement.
{"formula": "Li4NiWO6", "space_group": "C2", "property": "Bader charges", "method": {"name": "r²SCAN+U (U = 2.4 eV on Ni and 3 eV on W), with Bader's analysis of the density", "program": "our DFT code", "known_error": "In our tests on over 100 crystals, our DFT code's and VASP's mean charges of an element differed by 0.01 e in the median, and by about 0.3 e at most, in perchlorates, where our DFT code's match a calculation with all the electrons."}, "notes": ["A Bader charge is not an oxidation state: in a salt it's usually smaller, and in an alloy it also counts how the atoms share the space.", "Our own script averages the atoms' charges, and gives any maximum of the density on a bond between two like atoms of a non-metal or metalloid to those atoms.", "The values leave out spin–orbit coupling.", "The remaining notes are on the crystal's structure and ground state.", "In our tests on oxides of divalent Mn or Ni, the gap in r²SCAN with a U was mostly too narrow, by up to 1.8 eV.", "r²SCAN+U can choose the wrong magnetic order, or give one to a crystal that really has none."], "caution": "The crystal's structure or ground state is in some doubt; see the notes after the results.", "structure": {"cell": {"a": 5.097, "b": 8.807, "c": 5.082, "beta": 109.79}, "sites": [["Li", "2a", 0, 0, 0], ["Li", "2a", 0, 0.3191, 0], ["Li", "2a", 0, 0.6706, 0], ["Li", "2b", 0, 0.1622, 0.5], ["Ni", "2b", 0, 0.83, 0.5], ["W", "2b", 0, 0.4961, 0.5], ["O", "4c", 0.2289, 0.653, 0.7351], ["O", "4c", 0.2325, 0.4944, 0.2715], ["O", "4c", 0.2365, 0.343, 0.7343]], "relaxed_in": "r²SCAN+U (U = 2.4 eV on Ni and 3 eV on W)", "starting_structure": "a calculated one from the Open Quantum Materials Database"}, "values": {"mean_charges_e": {"Li": 0.9, "Ni": 1.29, "W": 3.18, "O": -1.35}, "mean_basin_volumes_Å3": {"Li": 2.9, "Ni": 8.5, "W": 8.3, "O": 13.1}}, "ground_state": {"method": "r²SCAN+U", "program": "our DFT code", "energy_above_hull_meV_per_atom": 21, "magnetic_order": "ferromagnetic", "kind_of_order_is_decided_in_this_method": false}, "notes_on_the_results": {"notes": ["The remaining notes are on the crystal's structure and ground state.", "The magnetic order is undecided, since the lowest states are too close to rank with confidence.", "The gap depends on the order: in r²SCAN+U and on the same k-points, another state, with opposed spins and no net moment, has a gap that is 0.17 eV wider."]}, "run_times": {"this_property": ["Our DFT code, r²SCAN+U single point with Bader charges (12 atoms, 450 k-points, spin-polarised): 68 s on 16 vCPUs (Intel Xeon)."]}}